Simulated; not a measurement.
{"formula": "Ag2Sc2HfS6", "space_group": "P-31m", "property": "lattice thermal conductivity", "of": {"temperature_K": 300}, "method": {"name": "the phonons' Boltzmann equation with three-phonon, four-phonon and isotope scattering, and wave-like tunnelling between branches, on forces from r²SCAN", "program": "The DFT code, phono3py 4.13 and FourPhonon 1.3, with our own scripts for the force constants", "known_error": "In our tests near 300 K, some in PBEsol, crystals that were too anharmonic for this method or had imaginary modes came out at 0.3 to 4 times the measured value."}, "notes": ["The crystal is taken as perfectly ordered, and any mixing of its elements on one kind of site, as in a solid solution, would usually lower the conductivity, and greatly if their masses differ widely.", "Wavevectors q are in the reciprocal axes of the conventional cell.", "The values leave out spin–orbit coupling.", "The remaining notes are on the crystal's structure and ground state.", "r²SCAN puts Cu's and Ag's filled d levels too high, so such a compound's gap is typically 0.6 to 1.1 eV too narrow, and can close."], "caution": "Some of these results are doubtful; see the notes after them.", "structure": {"cell": {"a": 6.383, "c": 6.392}, "sites": [["Ag", "2c", "1/3", "2/3", 0], ["Sc", "2d", "1/3", "2/3", 0.5], ["Hf", "1b", 0, 0, 0.5], ["S", "6k", 0.3284, 0, 0.2735]], "relaxed_in": "r²SCAN", "starting_structure": "a calculated one from the Alexandria database"}, "values": {"conductivity_W_per_m_K": null}, "ground_state": {"method": "r²SCAN", "program": "dft", "energy_above_hull_meV_per_atom": 20, "magnetic_order": "none"}, "notes_on_the_results": {"notes": ["The conductivity isn't settled, since at 300 K the calculated widths of its phonons are on average 8.4% of their frequencies, and we trust this perturbation theory only up to 8%. Without four-phonon scattering, whose calculated rates are unsure once they are so high, the mean width would be 4.7%. The fitted force constants give no imaginary phonon.", "The solution itself came to 0.66 W/(m K), as a mean over directions. That and the figures below may be far off, and count as no values. In our tests, crystals that were too anharmonic mostly came out at 0.4 to 0.9 times their measured conductivities, but CuI at 4 times. The force constants were fitted to the forces in 92 randomly displaced supercells, with Born charges found by perturbation theory with r²SCAN.", "By direction, the solution came to 0.79 W/(m K) in the plane of a and b, and 0.41 along c.", "The heat capacity is 1.86 MJ/(m³ K). In displacements as large as classical thermal motion's, the cubic forces are 20% of the harmonic ones. The strongest bonds set that figure, which says little of a loosely held atom. Over all the modes, most of which carry little heat, the phonons' widths are on average 8.4% of their frequencies, and would be 4.7% without four-phonon scattering. Four-phonon collisions make 30% of the scattering of those that carry the heat.", "Half of the heat is carried by phonons below 137 cm⁻¹, and nine tenths below 288, in a spectrum that reaches 370. Half is carried by free paths of over 1.3 nm, in modes that hold 5.3% of the heat capacity. Half is carried by phonons that are faster than 1.8 km/s, and half by those that live longer than 0.82 ps. These medians follow whichever modes still carry the heat, so more scattering can raise them.", "By frequency, in steps of 50 cm⁻¹ from zero, the shares of the heat are 24, 21, 9, 16, 10, 12 and 7%, with 1% above 350. By branch, counted from the lowest at each wavevector, the first 6 carry 7, 8, 7, 2, 6 and 6%, and the other 27 together 65%.", "These are the 8 modes with the largest shares of the heat on this mesh of 729 wavevectors, each with its number of equivalent wavevectors, its frequency, speed and lifetime, and their joint share: branch 2 at q = (1/9, 0, 1/9), ×12, 22 cm⁻¹, 2.2 km/s, 6.5 ps, 4.0%; branch 3 at q = (0, 0, 1/9), ×2, 25 cm⁻¹, 4.2 km/s, 8.6 ps, 3.2%; branch 1 at q = (1/9, 0, 1/9), ×12, 20 cm⁻¹, 2.2 km/s, 4.7 ps, 2.7%; branch 2 at q = (1/9, 0, 0), ×6, 19 cm⁻¹, 2.3 km/s, 6.7 ps, 2.5%; branch 27 at q = (1/9, 0, 1/9), ×12, 281 cm⁻¹, 5.9 km/s, 0.79 ps, 2.0%; branch 3 at q = (1/9, 0, 0), ×6, 31 cm⁻¹, 3.0 km/s, 1.9 ps, 1.2%; branch 3 at q = (1/9, 0, 1/9), ×12, 34 cm⁻¹, 2.6 km/s, 1.3 ps, 1.1%; branch 21 at q = (1/9, 0, 2/9), ×12, 250 cm⁻¹, 5.0 km/s, 0.47 ps, 0.9%. The modes nearest Γ also stand for the longer waves that the mesh misses, so their shares, and those of the lowest frequencies, depend on the mesh. The four-phonon rates are sampled at random, so the lifetime and share of a mode that is scattered mostly that way can be far off.", "It would be 36% higher without four-phonon scattering, the same with one isotope of each element, and the same by relaxation times, which treat every collision as resisting the flow. Tunnelling between modes gives 41% of it, or 0.27 W/(m K), which is left out of the shares of the heat above. Our own correction for the longest sound waves, which phono3py's mesh samples poorly, gives 4% of the conductivity. In grains of 100 nm, whose walls scatter every phonon, it is 0.65 W/(m K), or 98% as much. That includes 0.27 W/(m K) of tunnelling, which was calculated again with the walls' scattering added to the modes' widths. Of the heat in those grains, tunnelling aside, half is carried below 140 cm⁻¹ and nine tenths below 289, and the lowest three branches carry 19%. With tunnelling, the conductivity within such a grain is 0.78 W/(m K) along a, 0.78 along b and 0.39 along c. Tunnelling isn't calculated again for the mean values without four-phonon scattering and with one isotope of each element, but is held at 0.27 W/(m K).", "By the fitted force constants, the lowest optical mode at Γ is 43 cm⁻¹, moving the atoms mostly perpendicular to c, with 68% of its kinetic energy on Ag, 12% on S and 11% on Hf; and the lowest mode of the waves that double the cell, at A, is 24 cm⁻¹, moving the atoms mostly perpendicular to c, with 38% of its kinetic energy on Hf, 31% on S, 17% on Sc and 15% on Ag. Under 40 cm⁻¹ the fit can be off by tens of cm⁻¹, and can hide a weak instability. A mode can be low because its atoms are heavy, so these shares needn't show which atom is held most loosely.", "At 300 K its phonons are strongly damped. Heat then also shifts their frequencies, which is left out, and can change the value by a third or more.", "A separate calculation of its harmonic spectrum, by frozen waves, found no imaginary mode at its own wavevectors.", "The remaining notes are on the crystal's structure and ground state.", "The crystal's relaxation began in space group C2/m with 11 atoms in the primitive cell, and ended within 0.03 Å of the higher symmetry of space group P-31m."]}, "run_times": {"this_property": ["Drawing of randomly displaced supercells: 1 s on 4 vCPUs (AMD EPYC).", "r²SCAN single point, 66 runs: from 10 s (55 atoms, 2×2×2 k-mesh) to 21 s (55 atoms, 12 k-points) on 16 vCPUs, summing to 16 min.", "r²SCAN single point, 30 runs: from 21 s (33 atoms, 2×2×2 k-mesh) to 33 s (33 atoms, 12 k-points) on 4 vCPUs, summing to 13 min.", "r²SCAN DFPT permittivity and Born charges with their ground state (11 atoms, 72 k-points, 7×7×7 k-mesh for the density and further k-points of its own for the field's response): 95 s on 16 vCPUs (AMD EPYC).", "phono3py and FourPhonon, phonon Boltzmann transport with three-phonon scattering and randomly sampled four-phonon processes, after a fit of force constants to given forces (11 atoms, 729 three-phonon q-points): 4.1 min on 16 vCPUs (AMD EPYC).", "Together these used 6.6 vCPU-hours."]}}